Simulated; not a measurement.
{"formula": "YB12", "space_group": "Fm-3m", "property": "core-level binding energy in X-ray photoemission", "of": {"line": "Y 3d5/2"}, "method": {"name": "HSE06 without the valence electrons' spin–orbit coupling, with a core electron lifted to the Fermi level on one atom in a supercell of 104 atoms, and the valence electrons relaxed (ΔSCF)", "program": "dft", "known_error": "In our tests without moments, this calculation in HSE06 put 15 measured lines of elements past Ti too low by 0.4 to 2.8 eV, so only differences between one element's crystals should be set against measurements."}, "notes": ["The energies are the calculation's own, with no measured line to set their scale. In the supercell, the DFT code's search for a lower state of the electrons was off. Satellites, vibrations and surfaces are left out."], "structure": {"cell": {"a": 7.491}, "sites": [["Y", "4a", 0, 0, 0], ["B", "48i", 0.5, 0.1689, 0.1689]], "relaxed_in": "r²SCAN", "starting_structure": "a measured one from the Crystallography Open Database"}, "values": {"binding_energy_from_the_fermi_level_eV": 154.63, "counted_from": "the Fermi level"}, "ground_state": {"method": "r²SCAN", "program": "dft", "energy_above_hull_meV_per_atom": 0, "magnetic_order": "none"}, "notes_on_the_results": {"notes": ["The same calculation in plain r²SCAN gives 156.07 eV. Part of that difference is the core's own, and alike in all of the element's crystals.", "The energies include −0.06 eV, by which a finer search of the k-points moves their zero in the ground state's own functional."]}, "run_times": {"this_property": ["HSE06 single point (13 atoms, 6×6×6 k-mesh): 15 s on 16 vCPUs (AMD EPYC).", "HSE06 ΔSCF core-level binding energy from a ground state and a spin-polarised core-hole run (104 atoms, 3×3×3 k-mesh): 26 min on 16 vCPUs (AMD EPYC).", "r²SCAN single point (13 atoms, 6×6×6 k-mesh): 5 s on 4 vCPUs (AMD EPYC).", "r²SCAN ΔSCF core-level binding energy from a ground state and a spin-polarised core-hole run (104 atoms, 3×3×3 k-mesh): 35 s on 16 vCPUs (AMD EPYC).", "Together these used 7.1 vCPU-hours."]}}